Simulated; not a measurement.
{"formula": "BaV2O5", "space_group": "Pmmn", "property": "refractive index and optical absorption", "method": {"name": "r²SCAN+U by independent particles, moved to HSE06's gap, without excitons, local fields, phonons or spin–orbit coupling", "program": "dft", "known_error": "We have no test on magnets, and in our tests on 54 other crystals with direct gaps over 1.2 eV, it missed the refractive index measured below the gap by 3% on average."}, "notes": ["In a magnet one shift for all transitions is crude, and those within an ion's own shell, which colour many such crystals, are missing.", "The onsets share the error of HSE06's gap. In our tests on seven magnetic oxides of Ti or V, HSE06's gap was 0.9 to 2.2 eV wider than the measured one.", "Coordinates of k are in the reciprocal axes of the conventional cell.", "The remaining notes are on the crystal's structure and ground state.", "r²SCAN+U can choose the wrong magnetic order, or give one to a crystal that really has none.", "A U can give moments to a compound with one d electron that really has none, as it does the metal SrVO₃, and VO₂, whose ions really pair."], "structure": {"origin_choice": 2, "cell": {"a": 3.852, "b": 10.876, "c": 5.546}, "sites": [["Ba", "2a", 0.25, 0.25, 0.112], ["V", "4e", 0.25, 0.5947, 0.4026], ["O", "2b", 0.25, 0.75, 0.5597], ["O", "4e", 0.25, 0.0739, 0.506], ["O", "4e", 0.25, 0.6086, 0.1066]], "relaxed_in": "r²SCAN+U (U = 1 eV on V)", "starting_structure": "a guess, made by putting other elements into another crystal's structure, and relaxing or resizing it with learned potentials"}, "values": {"refractive_index_at_long_wavelengths": 1.98, "electronic_permittivity": 3.92, "refractive_index_at_589_nm": 2.04, "refractive_index_at_589_nm_by_polarisation": {"along a": 1.99, "along b": 2.0, "along c": 2.11}, "birefringence_at_long_wavelengths": 0.13, "birefringence_at_589_nm": 0.118, "abbe_number": 23, "onset_of_direct_absorption_at_1_per_μm_eV": 3.42, "onset_above_band_gap_eV": 0.11, "onset_of_direct_absorption_at_10_per_μm_eV": 4.01, "direct_absorption_at_589_nm_per_μm": 0, "efficiency_of_an_ideal_solar_cell_0.5_μm_thick_by_direct_absorption_percent": 1.5}, "ground_state": {"method": "r²SCAN+U", "program": "dft", "energy_above_hull_meV_per_atom": 37, "magnetic_order": "antiferromagnetic"}, "notes_on_the_results": {"notes": ["Every transition is moved up by 1.58 eV, which makes the least direct gap 3.42 eV, as in HSE06. The band gap in HSE06 is 3.31 eV, and without phonons nothing is absorbed between the two.", "The transition across r²SCAN+U's least direct gap, at a point near k = (0.32, 0.12, 0.03), is weak: its Kane energy 2|p|²/m is 0.01 eV, as a mean over polarisations (0.00 along a, 0.00 along b and 0.03 along c). No transition at that point up to 3.0 eV higher has a mean Kane energy of 1 eV.", "The polarisations' onsets lie close together: their spread, from where one reaches 1 per μm to where all do, is 0.05 eV.", "Up to 10 eV, the mean ε₂, smoothed, has 5 peaks, of which the lowest in energy and the most prominent are 1.6 at 4.1 eV, 5.5 at 7.8 eV, 5.7 at 8.5 eV and 5.6 at 9.1 eV."]}, "run_times": {"this_property": ["HSE06 single point with band energies (16 atoms, 32 k-points, bands at 4 k-points, spin-polarised): 56 s on 16 vCPUs (AMD EPYC).", "r²SCAN+U single point with independent-particle optics, 2 runs (16 atoms, 180 k-points, spin-polarised): 40 s (1 k-point for the optics, 54 empty bands) and 15 min (80 empty bands) on 16 vCPUs (AMD EPYC).", "Together these used 4.4 vCPU-hours."]}}